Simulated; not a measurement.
{"formula": "Cs2HAsO4·2H2O", "space_group": "P2_1/c", "property": "Bader charges", "method": {"name": "r²SCAN, with Bader's analysis of the density", "program": "our DFT code", "known_error": "In our tests on over 100 crystals, our DFT code's and VASP's mean charges of an element differed by 0.01 e in the median, and by about 0.3 e at most, in perchlorates, where our DFT code's match a calculation with all the electrons."}, "notes": ["A Bader charge is not an oxidation state: in a salt it's usually smaller, and in an alloy it also counts how the atoms share the space.", "Our own script averages the atoms' charges, and gives any maximum of the density on a bond between two like atoms of a non-metal or metalloid to those atoms.", "The remaining notes are on the crystal's structure and ground state.", "The gap in r²SCAN is typically 20 to 30% too narrow, by our tests."], "values": {"mean_charges_e": {"Cs": 0.91, "H": 0.62, "As": 2.78, "O": -1.28}, "mean_basin_volumes_Å3": {"Cs": 35.8, "H": 1.7, "As": 8.3, "O": 18.7}}, "structure": {"cell": {"a": 7.787, "b": 14.315, "c": 8.196, "beta": 118.1}, "sites": [["Cs", "4e", 0.2409, 0.2322, 0.2448], ["Cs", "4e", 0.2491, 0.5803, 0.7528], ["H", "4e", 0.1481, 0.0791, 0.454], ["H", "4e", 0.1829, 0.0264, 0.8792], ["H", "4e", 0.2758, 0.7359, 0.4866], ["H", "4e", 0.3212, 0.0287, 0.6223], ["H", "4e", 0.3544, 0.0772, 0.0488], ["As", "4e", 0.2463, 0.6405, 0.2398], ["O", "4e", 0.0744, 0.5763, 0.2558], ["O", "4e", 0.1481, 0.7174, 0.0647], ["O", "4e", 0.2167, 0.0831, 0.9562], ["O", "4e", 0.2856, 0.0861, 0.5472], ["O", "4e", 0.3672, 0.7058, 0.4452], ["O", "4e", 0.4247, 0.5768, 0.2355]], "relaxed_in": "r²SCAN", "starting_structure": "a measured one from the Crystallography Open Database"}, "ground_state": {"method": "r²SCAN", "program": "our DFT code", "energy_above_hull_meV_per_atom": 0, "magnetic_order": "none"}, "run_times": {"this_property": ["Our DFT code, r²SCAN single point with Bader charges (56 atoms, 60 k-points): 44 s on 16 vCPUs (AMD EPYC)."]}}